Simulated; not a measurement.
{"formula": "LiBeGaCl4", "space_group": "P2_1/m", "property": "effective masses", "method": {"name": "r²SCAN+rVV10 without spin–orbit coupling or phonons, as the bare bands' conductivity masses, averaged over each edge's carriers at 300 K", "program": "The DFT code and BoltzTraP2 26.3.1", "known_error": "In our tests against HSE06 with spin–orbit coupling, r²SCAN's mean masses were 8% off for the electrons of 12 semiconductors and 13% off for the holes of nine, which were mostly too light."}, "notes": ["The layers lie in the ab plane.", "A carrier's mass is the harmonic mean over directions.", "The distance to the next band is the least at one k-point, among the states within 0.1 eV of the edge.", "Coordinates of k are in the reciprocal axes of the conventional cell.", "The remaining notes are on the crystal's structure and ground state.", "The gap of a halide in r²SCAN+rVV10 is typically 25 to 35% too narrow, by our tests."], "caution": "The crystal's structure or ground state is in some doubt; see the notes after the results.", "values": {"electron_mass_mₑ": 1.1, "electron_masses_by_direction_mₑ": {"at 9° from the normal to the ab plane": 0.77, "along b": 1.0, "at 9° from a": 2.6}, "electron_mass_within_layers_mₑ": 1.5, "electron_density_of_states_mass_mₑ": 1.3, "effective_density_of_conduction_states_at_300_K_per_cm3": 3.9e+19, "conduction_bottom_at": "Γ", "distance_to_the_next_conduction_band_eV": 0.1, "hole_mass_mₑ": 1.0, "hole_masses_by_direction_mₑ": {"at 12° from the normal to the ab plane": 0.57, "at 12° from a": 1.6, "along b": 1.8}, "hole_mass_within_layers_mₑ": 1.6, "hole_density_of_states_mass_mₑ": 1.8, "effective_density_of_valence_states_at_300_K_per_cm3": 6.1e+19, "valence_top_at": "near k = (0, 0.3, 0.5)", "distance_to_the_next_valence_band_eV": 0.03}, "structure": {"cell": {"a": 5.954, "b": 6.597, "c": 8.384, "beta": 114.61}, "sites": [["Li", "2e", 0.1654, 0.25, 0.417], ["Be", "2e", 0.6037, 0.25, 0.317], ["Ga", "2e", 0.6375, 0.25, 0.9037], ["Cl", "2e", 0.248, 0.25, 0.1442], ["Cl", "2e", 0.6181, 0.25, 0.5631], ["Cl", "4f", 0.213, 0.5067, 0.7171]], "relaxed_in": "r²SCAN+rVV10", "starting_structure": "a calculated one from the Alexandria database"}, "ground_state": {"method": "r²SCAN+rVV10", "program": "dft", "energy_above_hull_meV_per_atom": 94, "magnetic_order": "none"}, "notes_on_the_results": {"notes": ["The remaining notes are on the crystal's structure and ground state.", "The crystal's relaxation moved far from the starting structure."]}, "run_times": {"this_property": ["r²SCAN+rVV10 single point with band energies, 6 runs (14 atoms, 30 k-points): from 8 s (bands at 58 k-points) to 35 s (bands at 255 k-points) on 16 vCPUs, summing to 91 s.", "r²SCAN+rVV10 single point with band energies (14 atoms, 30 k-points, bands at 1 k-point): 12 s on 4 vCPUs (Intel Xeon).", "BoltzTraP2, band interpolation and Boltzmann transport (14 atoms, 4 bands, 622 irreducible k-points): 26 s on 4 vCPUs (AMD EPYC).", "Together these used 27 vCPU-minutes."]}}